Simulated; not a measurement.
{"formula": "K4CaU3O12", "space_group": "Im-3m", "property": "Seebeck coefficient against doping and temperature", "of": {"carriers": "holes"}, "method": {"name": "Boltzmann equation at a constant relaxation time, on HSE06's bands with spin–orbit coupling, as our own script fitted them to its levels and r²SCAN's", "program": "The DFT code and BoltzTraP2 26.3.1", "known_error": "In our only tests with gaps over 1 eV in r²SCAN, on three oxides and TiCoSb, whose gaps reach 2.2 eV, it fell short of all 14 measured coefficients, typically by a third."}, "notes": ["BoltzTraP2 interpolated the bands from 37 k-points that symmetry leaves distinct, and misses further points near the edges by about 2 meV.", "Each mass is that of one parabolic band with as many holes and the same conductivity or Seebeck coefficient.", "While one sign of carrier conducts, the coefficient depends on how the relaxation time changes with energy, and not on its length. The second set of values has scattering in proportion to the density of states, which in doped crystals missed measurements by more, nearly always falling short, and sometimes had the wrong sign.", "The highest power factor is sought among the dopings of 10¹⁷ to 10²¹ per cm³ that give the coefficient the carriers' own sign, and leave the Fermi level within 0.5 eV of the gap.", "Doping only moves the Fermi level in the static crystal's bands, which is crude at 10²¹ per cm³. Phonon drag and polarons are left out, and whether the crystal can be so doped or so heated isn't calculated.", "The remaining notes are on the crystal's structure and ground state.", "Where empty 5f levels set the gap, that in r²SCAN can be far narrower than a hybrid functional's, and we haven't tested it against measurement.", "With spin–orbit coupling a gap in r²SCAN is usually too narrow, so it needn't be nearer the real one than the gap without."], "caution": "Some of these results are doubtful; see the notes after them.", "structure": {"cell": {"a": 8.602}, "sites": [["K", "8c", 0.25, 0.25, 0.25], ["Ca", "2a", 0, 0, 0], ["U", "6b", 0, 0.5, 0.5], ["O", "12d", 0.25, 0, 0.5], ["O", "12e", 0.2734, 0, 0]], "relaxed_in": "r²SCAN", "starting_structure": "a measured one from the Crystallography Open Database"}, "values": {"seebeck_coefficient_microvolt_per_K": null}, "ground_state": {"method": "r²SCAN", "program": "dft", "energy_above_hull_meV_per_atom": 0, "magnetic_order": "none"}, "notes_on_the_results": {"notes": ["The fit to HSE06's levels misses by more than our check allows. So the figures are only a guide, and aren't counted as this crystal's values.", "The bands are r²SCAN's, corrected by a fit to HSE06's own levels at 40 k-points. Near the edges the fit misses a point that is left out of it by about 47 meV, on average.", "The bands have a gap of 3.34 eV, against a gap of 1.81 eV in r²SCAN with spin–orbit coupling. HSE06 places f bands only roughly, so these results would be unreliable if the narrow f bands of U lay near a band edge, which this calculation doesn't tell.", "Within 0.3 eV of their top, the valence bands have maxima at Γ (one valley, shared by 2 bands) and at H (one valley, 0.22 eV lower). Near the conduction band's bottom the fit misses one of HSE06's own levels by 111 meV. Valleys with a barrier of under 15 meV between them count as one."]}, "run_times": {"this_property": ["r²SCAN+SOC single point with band energies, 5 runs (20 atoms, 3×3×3 k-mesh): from 11 s (bands at 8 k-points) to 25 s (bands at 43 k-points) on 16 vCPUs (AMD EPYC), summing to 73 s.", "Gaussian-process model of a hybrid's correction to the bands, 4 runs: 1 to 2 s each on 4 vCPUs (AMD EPYC), summing to 6 s.", "HSE06+SOC single point with band energies, 6 runs (20 atoms, 3×3×3 k-mesh, light settings): from 2.9 min (bands at 5 k-points) to 11 min (bands at 8 k-points) on 32 vCPUs (AMD EPYC), summing to 31 min.", "BoltzTraP2, band interpolation and Boltzmann transport (20 atoms, 19 bands, 37 irreducible k-points): 5 s on 4 vCPUs (AMD EPYC).", "BoltzTraP2, band interpolation and search for valleys (20 atoms, 19 bands, 37 irreducible k-points): 2 s on 4 vCPUs (AMD EPYC).", "Together these used 17 vCPU-hours."]}}